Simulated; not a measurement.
{"film": "amorphous Ga₂O₃", "defect": "an oxygen vacancy", "method": "Plane-wave PAW DFT in VASP 6.6.1, with the potentials In_d, Ga_d_GW, Zn, O and H, at 450 eV, in a periodic amorphous cell of about 72 metal atoms, made self-consistent at the one k-point (¼, ¼, ¼). Each run begins with a rough one in PBEsol, which in a charged cell gives a BRMIX warning, as it starts from neutral atoms. Every run is a single point at a structure that r²SCAN relaxed in our DFT code, in a cell that a learned potential had quenched. A defect's structure is a minimum from a search about one site. It needn't be the lowest there, nor its charge the stable one. The cell has one defect for about 100 O, and a uniform background cancels any charge. Its O are matched to the perfect film's by the least movement, which also names any vacant site, and a distance from the defect is from the nearest of that site and its H. The O K edge is the absorption of X-rays by one O's 1s electron, in the dipole approximation, as the mean of three polarisations. The cell is made self-consistent, without spin, with a whole 1s electron or half of one taken from that O and from the cell, in the meta-GGA r²SCAN or LAK. With that density held, the empty levels are found at four special k-points. A line's energy is its level, plus the cost in total energy of the whole hole in the same functional, plus one constant for each method, which puts crystalline ZnO's highest peak at 537.6 eV, the median of seven published spectra, which span 1.1 eV. Lines are Gaussians, 1 eV wide at half height, and there are no vibrations or excitations of a second electron. Everything is for 528 to 548 eV. The edge is where the cross-section first reaches 0.25 Mb, the mean energy is weighted by it, and a peak is a maximum that stands out by 3% of the highest. An initial-state shift is the depth of r²SCAN's 1s level with no hole, less the mean in the perfect cell. For that, the levels of the half of the atoms that lie furthest from the defect are aligned with the perfect cell's. The O is the hydroxyl's, or at a vacancy the one within 4 Å whose level the vacancy changes most, up or down. It's compared with the O at the same site of the perfect film. A film's spectrum would be the mean over all its O. The initial-state shifts aren't corrected for the charged defect's periodic images or background. In, Ga and Zn count as bonded to O within 2.65, 2.35 and 2.5 Å, and to H within 2.45, 2.2 and 2.25, and H to O within 1.3.", "film's_making": "The film is modelled by 8 cubic, periodic and stoichiometric cells of 180 atoms, with no surface and no hydrogen of their own. A learned potential cooled each from a melt, at 10 K/ps from 1,900 to 700 K, at no pressure. r²SCAN relaxed the cells to zero pressure, though a cube keeps a shear stress of about 1 GPa, and aged them: it put a vacancy (neutral, and +2) or a proton at each O, or a hydride beside each metal atom, relaxed, undid that and relaxed again, and kept any form that was over 0.04 eV lower with no O–O or metal–metal bond. A wider search can still find lower ones. A sputtered or ALD film isn't made so, and its structure may differ.", "known_errors": "At three sites in r²SCAN with a whole hole, a 3×3×3 mesh in place of the four k-points changed the cross-section by 1% on average, and moved the edge and peaks by at most 0.1 eV, though a faint peak can come or go. No larger cell was tried, and no second code has repeated a spectrum.", "lab_check": "Six measured peaks of crystalline β-Ga₂O₃, In₂O₃ and Mg(OH)₂ were compared with our nearest ones. On the scale that we had fixed beforehand, from the highest peaks of ZnO and MgO, r²SCAN's with a whole hole were 1.0 eV off on average, or 30% of the peaks' spacing, which misses our bar of 15%. That matched different peaks of MgO, so after seeing the spectra we set the scale here on ZnO alone. On it the miss is 0.5 eV (15%) with a whole hole in either functional, which is no fresh test. Half a hole does as well on the oxides, but gives no separate first peak in the hydroxide. The heights weren't checked, and we found no measured spectrum of a film like these or of a defect.", "series": "O K edges: oxygen vacancies in amorphous Ga₂O₃", "cell": {"name": "cell 4, site 168", "atoms_with_no_defect": "Ga72 O108", "side_Å": 12.82, "film's_density_g/cm³": 5.26}, "charge": "+2", "metals_about_the_vacant_site_in_the_perfect_film": "Ga3", "atoms_within_4_Å_of_the_defect_or_described_below,_by_their_numbers_in_this_cell,_xyz_in_Å": "the vacant site: 0.00 0.00 0.00; O 162: 1.37 -1.09 1.61; Ga 68: 1.73 0.74 1.46; O 101: 1.78 1.57 -0.20; Ga 33: -2.19 -0.10 1.08; O 172: -2.84 0.31 -0.66; Ga 37: 1.15 -1.47 -2.29; O 175: 2.62 -0.85 -1.19; O 86: 0.84 -2.76 -0.88; O 169: -1.29 -0.94 2.68; Ga 35: 1.13 -2.81 1.00; O 103: 0.75 0.97 3.02; O 97: -2.64 -1.81 0.64; O 146: -0.59 -1.63 -2.96; Ga 5: 0.57 -0.95 3.35; Ga 11: 3.13 0.94 -1.34; O 168: -1.40 1.06 -3.14; O 113: 0.55 3.22 1.63; O 90: -2.62 1.26 2.25; Ga 27: -2.13 -0.64 -2.94; O 115: 1.48 -0.05 -3.41; O 73: -2.44 2.91 0.02; Ga 36: 1.64 3.45 0.21", "about_this_form": ["The film doesn't go back once this defect is undone, so its changes include a lasting rearrangement."], "O": "atom 101", "is": "the most changed O within 4 Å", "neighbours_(and_how_many_O_each_metal_has)": "Ga at 1.85 Å (4 O), Ga at 1.88 Å (4 O), Ga at 1.92 Å (4 O)", "from_the_defect_Å": 2.38, "in_the_perfect_film": "Ga at 1.85 Å (4 O), Ga at 1.87 Å (5 O), Ga at 1.90 Å (5 O)", "moved_from_there_Å": 0.26, "initial-state_shift_in_r²SCAN_eV": 0.64, "of_which_the_change_from_the_perfect_film_eV": 0.66, "absorption_in_the_perfect_film": {"cross-section_in_Mb_at_every_0.5_eV_from_528_eV": {"r²SCAN, whole hole": "0.00 0.00 0.00 0.00 0.00 0.00 0.00 0.01 0.03 0.12 0.30 0.63 1.06 1.23 1.05 0.85 0.70 0.63 0.58 0.56 0.64 0.74 0.81 0.78 0.71 0.68 0.69 0.69 0.68 0.58 0.49 0.46 0.46 0.43 0.42 0.42 0.38 0.37 0.41 0.47 0.47", "r²SCAN, half a hole": "0.00 0.00 0.00 0.00 0.00 0.00 0.00 0.02 0.06 0.14 0.25 0.45 0.72 0.96 1.15 1.07 0.88 0.73 0.62 0.59 0.63 0.75 0.87 0.92 0.91 0.89 0.87 0.89 0.82 0.70 0.63 0.61 0.57 0.54 0.51 0.47 0.45 0.47 0.52 0.54 0.55", "LAK, whole hole": "0.00 0.00 0.00 0.00 0.00 0.00 0.00 0.01 0.04 0.13 0.32 0.66 1.09 1.20 1.02 0.83 0.65 0.60 0.55 0.53 0.59 0.70 0.75 0.73 0.67 0.64 0.67 0.71 0.68 0.57 0.47 0.44 0.44 0.41 0.40 0.40 0.37 0.36 0.41 0.46 0.46"}, "peaks_in_eV_(and_Mb)": {"r²SCAN, whole hole": "534.4 (1.23), 539.0 (0.81)", "r²SCAN, half a hole": "535.1 (1.16), 539.6 (0.92)", "LAK, whole hole": "534.3 (1.21), 539.0 (0.75), 541.6 (0.71)"}, "edge_eV": {"r²SCAN, whole hole": 532.89, "r²SCAN, half a hole": 533.0, "LAK, whole hole": 532.85}, "mean_energy_eV": {"r²SCAN, whole hole": 539.37, "r²SCAN, half a hole": 539.81, "LAK, whole hole": 539.34}}, "absorption_with_the_defect": {"cross-section_in_Mb_at_every_0.5_eV_from_528_eV": {"r²SCAN, whole hole": "0.00 0.00 0.00 0.00 0.00 0.00 0.00 0.01 0.06 0.17 0.29 0.50 0.78 1.15 1.35 1.25 1.03 0.84 0.72 0.71 0.78 0.87 0.89 0.86 0.70 0.49 0.41 0.42 0.42 0.39 0.34 0.32 0.34 0.37 0.40 0.40 0.36 0.35 0.36 0.40 0.42", "r²SCAN, half a hole": "0.00 0.00 0.00 0.00 0.00 0.00 0.00 0.01 0.06 0.14 0.25 0.36 0.52 0.78 1.13 1.33 1.24 1.05 0.92 0.88 0.87 0.90 1.07 1.24 1.08 0.78 0.64 0.61 0.55 0.45 0.40 0.41 0.42 0.46 0.48 0.43 0.40 0.40 0.44 0.46 0.49", "LAK, whole hole": "0.00 0.00 0.00 0.00 0.00 0.00 0.00 0.02 0.09 0.17 0.29 0.51 0.81 1.16 1.33 1.24 0.99 0.78 0.68 0.68 0.72 0.80 0.85 0.81 0.67 0.47 0.39 0.41 0.42 0.39 0.35 0.33 0.35 0.37 0.39 0.36 0.33 0.34 0.36 0.38 0.40"}, "peaks_in_eV_(and_Mb)": {"r²SCAN, whole hole": "535.0 (1.35), 538.9 (0.89), 545.2 (0.41)", "r²SCAN, half a hole": "535.5 (1.33), 539.5 (1.24), 544.8 (0.48)", "LAK, whole hole": "535.0 (1.33), 539.0 (0.85), 545.0 (0.39)"}, "edge_eV": {"r²SCAN, whole hole": 532.88, "r²SCAN, half a hole": 533.01, "LAK, whole hole": 532.87}, "mean_energy_eV": {"r²SCAN, whole hole": 538.87, "r²SCAN, half a hole": 539.34, "LAK, whole hole": 538.82}}, "change_from_the_perfect_film_eV": {"edge": {"r²SCAN, whole hole": -0.01, "r²SCAN, half a hole": 0.01, "LAK, whole hole": 0.02}, "mean energy": {"r²SCAN, whole hole": -0.5, "r²SCAN, half a hole": -0.47, "LAK, whole hole": -0.53}}, "run_times": ["r²SCAN ground state, with core levels and field gradients, in VASP, 2 runs (179 to 180 atoms): 483 to 773 s each on 16 vCPUs (AMD EPYC, Intel Xeon).", "r²SCAN single point with a core hole, and its absorption at that density, in VASP, 2 runs (179 to 180 atoms): 1,465 to 2,492 s each on 16 vCPUs (AMD EPYC, Intel Xeon).", "r²SCAN single point with half a core hole, and its absorption at that density, in VASP, 2 runs (179 to 180 atoms): 2,043 to 2,284 s each on 16 vCPUs (AMD EPYC, Intel Xeon).", "LAK single point with a core hole, and its absorption at that density, in VASP, 2 runs (179 to 180 atoms): 1,774 to 2,144 s each on 16 vCPUs (AMD EPYC, Intel Xeon).", "LAK ground state, with core levels and field gradients, in VASP, 2 runs (179 to 180 atoms): 634 to 801 s each on 16 vCPUs (AMD EPYC)."]}